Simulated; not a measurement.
{"formula": "CsRb2Ag3Sb2", "space_group": "R-3m", "property": "orbital make-up of the electronic states", "method": {"name": "r²SCAN+rVV10, with Löwdin's projections of the states", "program": "our DFT code", "known_error": "In our tests on 61 crystals, our DFT code and VASP agreed within 0.05 eV on a centre and 1 point on a share nine times in ten, but another choice of orbitals often changes a share by 10 to 60% of itself, and typically moves a centre by 0.1 eV, or by 0.3 for an early metal's d and 0.7 for a metal's p."}, "notes": ["Our DFT code projects the states on free atoms' orbitals, made orthogonal by Löwdin's method, and our own script averages over energy, so counts and shares are approximate.", "A shell's centre is the mean energy of the middle 80% of its filled states, over all its element's atoms, and its marks are the means around their 10% and 90% points. Its count includes its share of the bonds, so a formally empty shell has one too.", "The shares of the highest filled and the lowest empty state are means over any states that are degenerate with them. Those within 0.3 eV can differ, since a flatter band nearby can outweigh that state.", "The empty d shell of Cs isn't projected on, so the other atoms' shares take in part of that weight.", "These states are calculated without spin–orbit coupling, which would split Cs 5p, Rb 4p and Sb 5p.", "The remaining notes are on the crystal's structure and ground state.", "The gap in r²SCAN+rVV10 is typically 20 to 30% too narrow, by our tests."], "caution": "Some of these results are doubtful; see the notes after them.", "structure": {"cell": {"a": 6.372, "c": 22.941}, "sites": [["Cs", "3a", 0, 0, 0], ["Rb", "6c", 0, 0, 0.4139], ["Ag", "9d", 0.5, 0, 0.5], ["Sb", "6c", 0, 0, 0.2531]], "relaxed_in": "r²SCAN+rVV10", "starting_structure": "a calculated one from the Open Quantum Materials Database"}, "values": {"filled_shells": {"Cs 5p": {"electrons_per_atom": 6.0, "centre_eV": -9.25, "lower_mark_eV": -9.4, "upper_mark_eV": -9.0}, "Rb 4p": {"electrons_per_atom": 6.0, "centre_eV": -11.6, "lower_mark_eV": -11.7, "upper_mark_eV": -11.5}, "Ag 4d": {"electrons_per_atom": 9.9, "centre_eV": -3.87, "lower_mark_eV": -4.5, "upper_mark_eV": -3.2}, "Sb 5s": {"electrons_per_atom": 1.7, "centre_eV": -8.2, "lower_mark_eV": -9.1, "upper_mark_eV": -4.4}, "Sb 5p": {"electrons_per_atom": 4.4, "centre_eV": -1.08, "lower_mark_eV": -3.8, "upper_mark_eV": -0.2}}, "shares_within_0.3_eV_of_the_valence_band_top_percent": {"Sb 5p": 80, "Ag 4d": 9, "the rest": 11}, "shares_within_0.3_eV_of_the_conduction_band_bottom_percent": {"Sb 5p": 9, "Sb 5s": 2, "Ag 4d": 1, "the rest": 89}, "shares_of_the_highest_filled_state_percent": {"Sb 5p": 88, "Ag 4d": 7, "the rest": 5}, "shares_of_the_lowest_empty_state_percent": {"Sb 5p": 10, "Sb 5s": 4, "the rest": 86}}, "ground_state": {"method": "r²SCAN+rVV10", "program": "our DFT code", "energy_above_hull_meV_per_atom": 0, "magnetic_order": "none"}, "notes_on_the_results": {"notes": ["Energies are from the valence-band top, and states are counted down to −12 eV, or −17 for Cs 5p, Rb 4p, Sb 5s and Sb 5p. A shell may have gaps between its marks, so its centre is a mean and needn't be a level. Weight in a distant band can pull a mark far out, and the centre too.", "The highest energy at which Cs 5p holds most of the states is −9.13 eV, with no empty range between that and the next filled states. The highest energy at which Rb 4p holds most of the states is −11.48 eV, and the next band begins 2.05 eV above that.", "The rest of the states lies in shells that aren't named, such as most elements' outer s, or in no orbital, as between the atoms. At the conduction-band bottom it is so large that the named shells are a poor description. Most metals' empty p shells aren't projected on, so their neighbours' counts and shares take in part of that weight."]}, "run_times": {"this_property": ["Our DFT code, r²SCAN+rVV10 single point with density of states (8 atoms, 5×5×5 k-mesh, 11×11×11 k-mesh for the density of states): 27 s on 16 vCPUs (Intel Xeon)."]}}